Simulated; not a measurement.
{"formula": "Cs2TiPo3", "space_group": "Cmcm", "property": "Bader charges", "method": {"name": "r²SCAN+rVV10, with Bader's analysis of the density", "program": "our DFT code", "known_error": "In our tests on over 100 crystals, our DFT code's and VASP's mean charges of an element differed by 0.01 e in the median, and by about 0.3 e at most, in perchlorates, where our DFT code's match a calculation with all the electrons."}, "notes": ["Sites are numbered by element in the order of the structure's list, and are given only where an element's atoms differ by 0.05 e or more.", "A Bader charge is not an oxidation state: in a salt it's usually smaller, and in an alloy it also counts how the atoms share the space.", "Our own script averages the atoms' charges, and gives any maximum of the density on a bond between two like atoms of a non-metal or metalloid to those atoms.", "The values leave out spin–orbit coupling.", "The remaining notes are on the crystal's structure and ground state.", "Nearly all the compounds of Po from which the hull is built are copies of like elements' compounds, so a missing competing phase is likelier than usual.", "The ground state's two gaps alone don't show whether spin–orbit coupling has inverted the bands.", "Without spin–orbit coupling, the gap in r²SCAN+rVV10 of a compound of Pb, Bi or Po can be far wider than the real one, as it is in PbTe and Bi₂Te₃.", "With spin–orbit coupling a gap in r²SCAN+rVV10 is usually too narrow, unless the bands are inverted, so it needn't be nearer the real one than the gap without."], "structure": {"cell": {"a": 13.617, "b": 10.356, "c": 7.533}, "sites": [["Cs", "8g", 0.1486, 0.171, 0.25], ["Ti", "4c", 0, 0.582, 0.25], ["Po", "4c", 0, 0.8394, 0.25], ["Po", "8e", 0.3582, 0, 0]], "relaxed_in": "r²SCAN+rVV10", "starting_structure": "a guess, made by putting other elements into another crystal's structure, with its cell estimated from like compounds, by learned potentials and a fit to DFT's volumes"}, "values": {"mean_charges_e": {"Cs": 0.76, "Ti": 1.42, "Po": -0.98}, "charges_of_unlike_sites_e": {"Po1": -1.04, "Po2": -0.95}, "mean_basin_volumes_Å3": {"Cs": 41.8, "Ti": 13.0, "Po": 56.3}}, "ground_state": {"method": "r²SCAN+rVV10", "program": "our DFT code", "energy_above_hull_meV_per_atom": 0, "magnetic_order": "none"}, "run_times": {"this_property": ["Our DFT code, r²SCAN+rVV10 single point with Bader charges (12 atoms, 105 k-points): 25 s on 16 vCPUs (Intel Xeon)."]}}